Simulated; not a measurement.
{"material": "amorphous SiO₂/largely crystalline HfO₂ with an oxide layer of 75% Po and 25% Ta", "family": "dipole layers between amorphous silica and largely crystalline hafnia", "design": {"dopant": "Po", "codopant": "Ta", "share": 25}, "added_cations_1e14_per_cm2": {"Po": 5.44, "Ta": 1.81}, "method": "Learned potentials made this structure. NEP89 quenched the two films, and PET-MAD relaxed them, and then, with every mass set to 25 u, melted the middle of the stack at 5000 K, held it at 3200 K for 4.5 ps, cooled it to 1400 K in 9 ps and then to 100 K, and relaxed it. r²SCAN at 500 eV (PAW, Γ point, dipole correction) then relaxed it for up to 12 steps, towards 0.12 eV/Å. Atoms tagged 0 stayed where the potentials put them, and those tagged 2 moved as one body. The undoped stacks' and crystalline oxides' values were calculated beforehand in the DFT code, with the same PAW files. A threshold shift is the vacuum step of a blank, which is the same stack with a layer of HfO₂, less this stack's.", "check_against_measurements": "This method missed its check: for six elements, differences between mean shifts were 0.32 V off, where 0.25 was allowed and predicting no change gives 0.44. That supports a large change's direction, and not its size. The other quantities are unchecked. No measured shift was compared for Po.", "limits": "There is no silicon channel, gate metal or fixed charge, and the layer was put at the interface by hand. The potentials have no explicit long-range electrostatics. PET-MAD's energies favour large dipoles more than r²SCAN's do, so it probably exaggerates differences between layers. The slab's free faces can set its gap. The melt's height is fixed by an assumed volume for each oxide, which the added thickness mostly repeats.", "note": "This is one small glass. Its step scatters from glass to glass by 0.6 to 1.2 V, depending on the layer, so only the mean of many is a prediction. A state's shares are as the DFT code divides it among the atoms, and another division would give other shares.", "zero_of_the_shifts": "The blank only adds HfO₂ to HfO₂, which should shift nothing, yet its vacuum step lies 0.26 ± 0.05 V from that of the stack with no layer, for an unknown cause. So the zero of these shifts is unsure by about that much, and those from the blank were mostly more negative than the measured ones.", "threshold_shift_of_all_cells_V": {"mean": -0.857, "standard_error": 0.063, "cells": 126, "mean_from_the_stack_with_no_layer": -0.587}, "r2SCAN": {"vacuum_step_hafnia_less_silica_eV": -0.298, "slab_gap_eV": 2.864, "highest_filled_state_shares": {"O": 0.95, "Si": 0.0, "Hf": 0.04, "Ta": 0.0, "Po": 0.0}, "lowest_empty_state_shares": {"O": 0.47, "Si": 0.01, "Hf": 0.04, "Ta": 0.01, "Po": 0.48}, "threshold_shift_V": -1.492, "largest_force_left_eV_per_angstrom": 0.11, "dopants": {"Po": {"effective_coordination_number": 3.97, "oxygen_bond_angstrom": 2.107, "share_of_its_oxygens_on_Si": 0.43, "share_of_its_oxygens_on_Hf": 0.61}, "Ta": {"effective_coordination_number": 4.45, "oxygen_bond_angstrom": 1.917, "share_of_its_oxygens_on_Si": 0.22, "share_of_its_oxygens_on_Hf": 0.78}}, "Si_O_Si_bridges": 41, "oxygens_on_one_Si": 14, "O_O_bonds": 0}, "structure_from_the_learned_potentials": {"cell_angstrom": [10.5, 10.5, 30.0], "elements": "O O Si O Si O Si O O O O Si O Si O O Si O O O O O O Si O O O O Si O O O Si Si Si O O Si O O Si O Si O O Si Si O O Si O Si Si O Si Si O O O O O O O O O O O Si O O Si Si Hf O O Hf O Hf Hf O O O O O O Hf O Hf O O O O O Hf Hf O Hf Hf O O Hf Hf O O Hf Hf Hf O O Hf O Hf O O O O O O Hf Hf O O O Hf O Hf O O O O O O O O O O O O Hf O O O Hf Hf O O O O O Ta Po O O O O O Po O O O O Ta O Po O Po Po Po O", "tags": "1110001100010010101011111100111101111010010011000101000010111001101101012222221122122222112122221221112112112121112222121212112111211111211211211111111111111111111111111", "positions_angstrom": [[9.384, 2.61, 11.956], [4.082, 7.072, 13.706], [1.371, 5.715, 10.852], [10.055, 2.446, 9.261], [4.059, 4.326, 6.311], [10.076, 6.903, 8.103], [2.824, 7.441, 12.755], [3.197, 7.126, 16.389], [9.13, 8.247, 6.224], [6.52, 6.773, 8.066], [8.006, 0.011, 6.156], [4.17, 8.093, 10.047], [5.602, 4.932, 6.245], [1.937, 6.441, 6.003], [1.23, 7.134, 10.028], [5.473, 0.71, 6.893], [5.967, 4.921, 15.633], [7.048, 4.171, 8.298], [9.56, 6.974, 11.828], [9.766, 10.467, 8.009], [8.221, 0.522, 10.463], [5.764, 8.119, 10.352], [3.879, 9.346, 9.07], [3.799, 0.42, 9.462], [5.116, 4.579, 9.978], [1.622, 0.559, 13.106], [3.003, 5.303, 5.465], [2.064, 6.485, 7.628], [0.808, 9.673, 13.262], [6.334, 1.02, 12.383], [2.533, 4.817, 10.17], [4.555, 10.006, 13.661], [3.913, 1.186, 6.737], [8.274, 5.953, 12.013], [6.685, 4.226, 9.886], [1.302, 4.646, 15.71], [1.923, 6.15, 12.324], [9.46, 9.825, 6.519], [7.636, 5.256, 10.692], [7.665, 1.368, 8.351], [1.809, 9.397, 6.26], [8.257, 8.0, 9.846], [6.841, 5.403, 7.242], [6.835, 9.361, 8.269], [10.49, 9.519, 11.862], [10.453, 3.063, 10.849], [6.793, 7.977, 9.125], [0.389, 10.054, 5.735], [3.007, 0.001, 6.028], [4.941, 1.043, 13.345], [3.948, 2.685, 6.019], [3.79, 5.149, 9.251], [1.074, 7.456, 8.464], [0.328, 6.162, 5.698], [9.141, 1.09, 9.025], [9.542, 6.713, 6.576], [1.851, 8.455, 13.553], [3.537, 4.511, 7.792], [5.333, 0.828, 9.945], [6.928, 2.819, 10.599], [0.097, 4.698, 10.758], [3.166, 1.264, 8.183], [1.465, 8.93, 7.823], [1.41, 2.54, 11.338], [3.96, 6.754, 9.212], [2.218, 7.992, 5.498], [10.347, 9.617, 14.551], [6.687, 1.252, 10.785], [8.254, 5.712, 6.463], [2.72, 0.471, 10.639], [6.946, 0.243, 7.399], [2.359, 1.382, 11.922], [9.824, 8.864, 24.098], [2.82, 2.367, 22.529], [8.069, 4.771, 24.524], [8.072, 0.956, 23.009], [9.818, 2.369, 22.526], [4.571, 0.956, 23.012], [6.089, 7.904, 20.345], [6.179, 6.558, 15.592], [2.82, 7.614, 22.512], [1.072, 10.008, 24.53], [5.111, 3.854, 20.318], [8.075, 10.013, 24.53], [9.822, 5.087, 22.71], [6.322, 8.865, 24.102], [6.32, 10.341, 22.72], [1.073, 6.202, 22.992], [4.02, 3.506, 17.874], [9.311, 6.312, 19.589], [4.568, 10.012, 24.535], [4.556, 6.562, 20.886], [9.827, 7.615, 22.51], [2.822, 3.62, 24.11], [6.321, 3.623, 24.106], [8.07, 2.327, 24.482], [1.31, 0.19, 19.044], [9.82, 3.621, 24.108], [9.823, 10.341, 22.714], [4.245, 0.65, 17.046], [2.799, 5.302, 16.977], [7.198, 8.15, 17.254], [4.573, 2.325, 24.486], [6.701, 6.686, 18.796], [6.492, 2.356, 20.374], [1.072, 0.956, 23.008], [9.796, 2.379, 20.369], [1.061, 6.603, 20.888], [1.072, 7.566, 24.468], [0.621, 5.362, 19.21], [1.072, 4.765, 24.526], [0.293, 2.926, 16.819], [1.041, 8.954, 20.018], [4.851, 1.114, 20.904], [6.322, 5.088, 22.704], [8.074, 7.572, 24.464], [6.317, 2.367, 22.525], [2.824, 5.085, 22.712], [4.75, 0.111, 19.122], [8.072, 6.205, 22.99], [6.697, 4.351, 16.963], [4.573, 4.769, 24.526], [0.522, 3.911, 20.535], [2.821, 8.863, 24.1], [10.5, 1.694, 18.519], [9.799, 8.003, 20.463], [1.067, 2.322, 24.483], [8.519, 6.462, 16.877], [9.727, 4.285, 17.906], [6.154, 9.159, 18.677], [6.324, 7.618, 22.512], [7.966, 8.493, 20.757], [9.458, 1.376, 16.102], [8.039, 3.659, 19.866], [4.392, 9.046, 20.524], [2.207, 2.203, 16.016], [4.575, 7.572, 24.464], [2.95, 1.319, 19.174], [7.887, 5.067, 18.39], [2.822, 10.34, 22.716], [7.217, 7.053, 12.569], [0.763, 1.005, 20.854], [4.572, 6.204, 22.991], [2.882, 7.625, 20.319], [5.282, 8.844, 16.151], [8.151, 1.234, 20.933], [6.138, 1.464, 18.7], [0.831, 9.969, 17.112], [9.461, 3.944, 15.406], [4.0, 2.334, 16.303], [3.226, 3.319, 19.881], [8.86, 4.954, 13.123], [2.69, 6.046, 18.976], [3.391, 8.18, 11.43], [6.598, 4.237, 14.292], [5.074, 1.892, 14.726], [3.152, 9.14, 16.366], [0.758, 6.498, 17.346], [8.898, 9.137, 17.905], [7.93, 9.138, 15.587], [3.789, 1.859, 12.508], [9.564, 10.032, 16.289], [4.368, 4.477, 15.708], [8.548, 8.763, 11.731], [1.647, 3.892, 18.122], [5.758, 8.193, 14.206], [8.332, 3.156, 13.86], [10.187, 6.051, 15.678], [3.1, 9.203, 18.416]]}, "structure_after_r2SCAN": {"cell_angstrom": [10.5, 10.5, 30.0], "elements": "O O Si O Si O Si O O O O Si O Si O O Si O O O O O O Si O O O O Si O O O Si Si Si O O Si O O Si O Si O O Si Si O O Si O Si Si O Si Si O O O O O O O O O O O Si O O Si Si Hf O O Hf O Hf Hf O O O O O O Hf O Hf O O O O O Hf Hf O Hf Hf O O Hf Hf O O Hf Hf Hf O O Hf O Hf O O O O O O Hf Hf O O O Hf O Hf O O O O O O O O O O O O Hf O O O Hf Hf O O O O O Ta Po O O O O O Po O O O O Ta O Po O Po Po Po O", "tags": "1110001100010010101011111100111101111010010011000101000010111001101101012222221122122222112122221221112112112121112222121212112111211111211211211111111111111111111111111", "positions_angstrom": [[9.443, 2.519, 11.934], [4.005, 6.985, 13.617], [1.327, 5.688, 10.822], [10.055, 2.446, 9.261], [4.059, 4.326, 6.311], [10.076, 6.903, 8.103], [2.773, 7.388, 12.68], [3.141, 6.823, 16.251], [9.13, 8.247, 6.224], [6.52, 6.773, 8.066], [8.006, 0.011, 6.156], [4.169, 8.079, 10.006], [5.602, 4.932, 6.245], [1.937, 6.441, 6.003], [1.21, 7.116, 10.018], [5.473, 0.71, 6.893], [5.88, 4.713, 15.383], [7.048, 4.171, 8.298], [9.571, 6.917, 11.82], [9.766, 10.467, 8.009], [8.238, 0.506, 10.438], [5.757, 8.12, 10.349], [3.893, 9.335, 9.03], [3.813, 0.404, 9.441], [5.097, 4.53, 9.98], [1.537, 0.532, 13.012], [3.003, 5.303, 5.465], [2.064, 6.485, 7.628], [0.76, 9.618, 13.012], [6.357, 0.95, 12.322], [2.517, 4.824, 10.148], [4.58, 9.889, 13.513], [3.913, 1.186, 6.737], [8.26, 5.918, 11.987], [6.672, 4.206, 9.881], [1.233, 4.393, 15.513], [1.846, 6.106, 12.303], [9.46, 9.825, 6.519], [7.611, 5.264, 10.651], [7.665, 1.368, 8.351], [1.809, 9.397, 6.26], [8.26, 8.014, 9.836], [6.841, 5.403, 7.242], [6.835, 9.361, 8.269], [10.583, 9.44, 11.534], [10.482, 3.028, 10.832], [6.793, 7.977, 9.125], [0.389, 10.054, 5.735], [3.007, 0.001, 6.028], [4.965, 0.927, 13.292], [3.948, 2.685, 6.019], [3.788, 5.137, 9.25], [1.074, 7.456, 8.464], [0.328, 6.162, 5.698], [9.141, 1.09, 9.025], [9.542, 6.713, 6.576], [1.809, 8.447, 13.444], [3.537, 4.511, 7.792], [5.346, 0.83, 9.893], [6.941, 2.805, 10.606], [0.073, 4.661, 10.72], [3.166, 1.264, 8.183], [1.465, 8.93, 7.823], [1.465, 2.543, 11.287], [3.991, 6.734, 9.177], [2.218, 7.992, 5.498], [10.06, 9.464, 14.086], [6.704, 1.226, 10.735], [8.254, 5.712, 6.463], [2.757, 0.441, 10.636], [6.946, 0.243, 7.399], [2.374, 1.369, 11.902], [9.696, 8.558, 23.847], [2.692, 2.06, 22.278], [7.941, 4.464, 24.273], [7.945, 0.65, 22.758], [9.691, 2.062, 22.275], [4.443, 0.65, 22.761], [5.968, 7.632, 20.118], [6.143, 6.341, 15.367], [2.693, 7.308, 22.262], [0.944, 9.702, 24.279], [4.955, 3.582, 20.164], [7.947, 9.706, 24.279], [9.695, 4.781, 22.459], [6.195, 8.559, 23.851], [6.193, 10.035, 22.469], [0.946, 5.896, 22.741], [3.921, 3.254, 17.74], [9.186, 6.004, 19.38], [4.441, 9.706, 24.284], [4.447, 6.292, 20.635], [9.699, 7.308, 22.259], [2.695, 3.314, 23.86], [6.194, 3.317, 23.855], [7.942, 2.021, 24.23], [1.152, -0.118, 18.75], [9.693, 3.315, 23.857], [9.696, 10.035, 22.463], [4.099, 0.286, 16.795], [2.74, 4.986, 16.823], [7.085, 7.916, 17.047], [4.446, 2.018, 24.235], [6.583, 6.433, 18.537], [6.354, 2.111, 20.131], [0.944, 0.649, 22.757], [9.664, 2.06, 20.119], [0.937, 6.32, 20.652], [0.944, 7.26, 24.217], [0.517, 5.053, 19.015], [0.945, 4.458, 24.275], [0.242, 2.686, 16.584], [0.884, 8.655, 19.721], [4.651, 0.89, 20.632], [6.194, 4.782, 22.453], [7.947, 7.266, 24.212], [6.19, 2.061, 22.274], [2.696, 4.779, 22.461], [4.604, -0.173, 18.876], [7.945, 5.899, 22.739], [6.663, 4.092, 16.663], [4.446, 4.463, 24.275], [0.418, 3.578, 20.306], [2.694, 8.557, 23.849], [10.366, 1.399, 18.235], [9.687, 7.696, 20.251], [0.94, 2.015, 24.232], [8.465, 6.258, 16.678], [9.636, 4.026, 17.661], [6.064, 8.928, 18.475], [6.196, 7.312, 22.26], [7.856, 8.206, 20.489], [9.347, 1.154, 15.788], [7.905, 3.387, 19.6], [4.264, 8.773, 20.281], [2.241, 1.999, 15.83], [4.448, 7.265, 24.212], [2.783, 1.01, 18.886], [7.8, 4.816, 18.144], [2.694, 10.033, 22.466], [7.223, 7.038, 12.527], [0.632, 0.691, 20.567], [4.445, 5.898, 22.74], [2.768, 7.324, 20.097], [5.202, 8.582, 15.998], [8.001, 0.952, 20.661], [5.913, 1.275, 18.421], [0.717, 9.692, 16.69], [9.385, 3.716, 15.217], [4.017, 2.064, 16.231], [3.107, 2.927, 19.778], [8.807, 4.855, 13.048], [2.595, 5.709, 18.814], [3.34, 8.13, 11.357], [6.478, 4.097, 13.99], [5.208, 1.705, 14.694], [3.078, 8.808, 16.153], [0.7, 6.224, 17.184], [8.761, 8.999, 17.585], [7.776, 8.862, 15.276], [3.795, 1.805, 12.536], [9.432, 9.818, 15.965], [4.302, 4.254, 15.535], [8.649, 8.725, 11.7], [1.542, 3.591, 17.925], [5.755, 8.024, 14.068], [8.226, 3.034, 13.697], [10.138, 5.797, 15.534], [2.931, 8.921, 18.178]]}, "run_times": ["melt and quench of 2 cells with the learned potential PET-MAD, 64 runs (169 atoms): 2,143 to 4,948 s each on 4 vCPUs (AMD EPYC, Intel Xeon).", "r²SCAN relaxation, 128 runs (169 atoms): 543 to 2,041 s each on 16 vCPUs (AMD EPYC, Intel Xeon).", "HSE06 single point, 4 runs (169 atoms): 779 to 1,603 s each on 16 vCPUs (AMD EPYC)."]}